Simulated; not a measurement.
{"formula": "Ag2CdSiS4", "space_group": "Pmn2_1", "property": "Raman spectrum", "method": {"name": "harmonic modes at Γ, from force constants, Born charges and Raman tensors by perturbation theory in r²SCAN, with Placzek's formula for a powder's areas at 532 nm and 300 K, off resonance", "program": "The DFT code, with our own scripts for the modes, their symmetries and their areas", "known_error": "In our tests on 40 insulators, half of 110 measured Raman lines were met within 1.4%, and nine in ten within 7%; the line of largest area was the one that is measured strongest in 8 of 10 crystals (whose spectra we took from memory), and no efficiency was set against a measured one."}, "notes": ["Strongest means of largest area. Widths aren't calculated, and a narrow line may stand taller.", "Only a few kinds of bond are examined in naming a mode's motion, so it may also stretch others.", "The remaining notes are on the crystal's structure and ground state.", "r²SCAN puts Cu's and Ag's filled d levels too high, so such a compound's gap is typically 0.6 to 1.1 eV too narrow, and can close."], "caution": "Some of these results are doubtful; see the notes after them.", "structure": {"cell": {"a": 7.649, "b": 7.043, "c": 6.607}, "sites": [["Ag", "4b", 0.2397, 0.1732, 0], ["Cd", "2a", 0, 0.3631, 0.4813], ["Si", "2a", 0, 0.6766, 0.9833], ["S", "2a", 0, 0.3945, 0.8677], ["S", "2a", 0, 0.6814, 0.3056], ["S", "4b", 0.2263, 0.828, 0.8799]], "relaxed_in": "r²SCAN", "starting_structure": "a calculated one from the Materials Cloud three-dimensional crystals database, as copied in the data set Massive Atomic Diversity"}, "values": {"lines_allowed_by_symmetry": 45, "strongest_line_cm-1": 393, "strongest_line_percent_of_area": 22, "strongest_line_efficiency_1e-9_per_cm_per_sr": 500, "total_efficiency_1e-9_per_cm_per_sr": 2300, "lines": [{"frequency_cm-1": 32, "symmetry": "A2", "area_percent_of_strongest": null, "kinetic_energy_and_motion": "Ag 88%"}, {"frequency_cm-1": 37, "symmetry": "A1", "area_percent_of_strongest": null, "kinetic_energy_and_motion": "Ag 70%, Cd 17%"}, {"frequency_cm-1": 38, "symmetry": "B1", "area_percent_of_strongest": null, "kinetic_energy_and_motion": "Cd 45%, Ag 42%"}, {"frequency_cm-1": 45, "symmetry": "A2", "area_percent_of_strongest": null, "kinetic_energy_and_motion": "Cd 67%, S 18%"}, {"frequency_cm-1": 45, "symmetry": "B2", "area_percent_of_strongest": null, "kinetic_energy_and_motion": "Ag 65%, Cd 26%"}, {"frequency_cm-1": 48, "symmetry": "A1", "area_percent_of_strongest": null, "kinetic_energy_and_motion": "Ag 70%, Cd 21%"}, {"frequency_cm-1": 49, "symmetry": "A2", "area_percent_of_strongest": null, "kinetic_energy_and_motion": "Ag 92%"}, {"frequency_cm-1": 53, "symmetry": "B1", "area_percent_of_strongest": "<1", "kinetic_energy_and_motion": "Ag 91%"}, {"frequency_cm-1": 63, "symmetry": "B2", "area_percent_of_strongest": "<1", "kinetic_energy_and_motion": "Ag 83%"}, {"frequency_cm-1": 71, "symmetry": "A2", "area_percent_of_strongest": "<1", "kinetic_energy_and_motion": "Ag 82%"}, {"frequency_cm-1": 73, "symmetry": "B1", "area_percent_of_strongest": 6, "kinetic_energy_and_motion": "Ag 91%"}, {"frequency_cm-1": 73, "symmetry": "A1", "area_percent_of_strongest": 23, "kinetic_energy_and_motion": "Cd 55%, Ag 34%"}, {"frequency_cm-1": 77, "symmetry": "B2", "area_percent_of_strongest": "<1", "kinetic_energy_and_motion": "Cd 74%"}, {"frequency_cm-1": 86, "symmetry": "A1", "area_percent_of_strongest": 1, "kinetic_energy_and_motion": "Cd 49%, Ag 39%"}, {"frequency_cm-1": 92, "symmetry": "B2", "area_percent_of_strongest": 2, "kinetic_energy_and_motion": "Ag 60%, Cd 34%"}, {"frequency_cm-1": 139, "symmetry": "B1", "area_percent_of_strongest": 20, "kinetic_energy_and_motion": "S 55%, Cd 17%, Ag 17%; shifts SiS₄ groups"}, {"frequency_cm-1": 149, "symmetry": "B2", "area_percent_of_strongest": 10, "kinetic_energy_and_motion": "S 47%, Si 21%, Ag 18%; shifts SiS₄ groups"}, {"frequency_cm-1": 159, "symmetry": "A1", "area_percent_of_strongest": 15, "kinetic_energy_and_motion": "S 52%, Ag 18%, Si 17%; shifts SiS₄ groups"}, {"frequency_cm-1": 169, "symmetry": "A2", "area_percent_of_strongest": 11, "kinetic_energy_and_motion": "S 70%, Si 16%; stretches Ag–S"}, {"frequency_cm-1": 174, "symmetry": "A1", "area_percent_of_strongest": 25, "kinetic_energy_and_motion": "S 55%, Si 25%, Ag 18%; shifts SiS₄ groups"}, {"frequency_cm-1": 179, "symmetry": "A2", "area_percent_of_strongest": 24, "kinetic_energy_and_motion": "S 76%; stretches Ag–S"}, {"frequency_cm-1": 189, "symmetry": "B2", "area_percent_of_strongest": 3, "kinetic_energy_and_motion": "S 60%, Si 22%; shifts SiS₄ groups"}, {"frequency_cm-1": 218, "symmetry": "B1", "area_percent_of_strongest": 5, "kinetic_energy_and_motion": "S 86%; turns SiS₄ groups"}, {"frequency_cm-1": 221, "symmetry": "A2", "area_percent_of_strongest": "<1", "kinetic_energy_and_motion": "S 91%; turns SiS₄ groups"}, {"frequency_cm-1": 223, "symmetry": "B1", "area_percent_of_strongest": 2, "kinetic_energy_and_motion": "S 94%; turns SiS₄ groups"}, {"frequency_cm-1": 225, "symmetry": "A1", "area_percent_of_strongest": 57, "kinetic_energy_and_motion": "S 90%; turns SiS₄ groups"}, {"frequency_cm-1": 232, "symmetry": "B2", "area_percent_of_strongest": 2, "kinetic_energy_and_motion": "S 90%; turns SiS₄ groups"}, {"frequency_cm-1": 247, "symmetry": "A2", "area_percent_of_strongest": 10, "kinetic_energy_and_motion": "S 91%; bends SiS₄ groups"}, {"frequency_cm-1": 254, "symmetry": "B1", "area_percent_of_strongest": "<1", "kinetic_energy_and_motion": "S 89%; bends SiS₄ groups"}, {"frequency_cm-1": 266, "symmetry": "B1", "area_percent_of_strongest": 19, "kinetic_energy_and_motion": "S 87%; bends SiS₄ groups"}, {"frequency_cm-1": 271, "symmetry": "A1", "area_percent_of_strongest": 40, "kinetic_energy_and_motion": "S 94%; bends SiS₄ groups"}, {"frequency_cm-1": 276, "symmetry": "B2", "area_percent_of_strongest": 2, "kinetic_energy_and_motion": "S 92%; bends SiS₄ groups"}, {"frequency_cm-1": 276, "symmetry": "A2", "area_percent_of_strongest": 7, "kinetic_energy_and_motion": "S 89%; bends SiS₄ groups"}, {"frequency_cm-1": 285, "symmetry": "A1", "area_percent_of_strongest": 21, "kinetic_energy_and_motion": "S 82%; bends SiS₄ groups"}, {"frequency_cm-1": 286, "symmetry": "B2", "area_percent_of_strongest": 3, "kinetic_energy_and_motion": "S 91%; bends SiS₄ groups"}, {"frequency_cm-1": 293, "symmetry": "B2", "area_percent_of_strongest": 4, "kinetic_energy_and_motion": "S 87%; bends SiS₄ groups"}, {"frequency_cm-1": 299, "symmetry": "A1", "area_percent_of_strongest": 37, "kinetic_energy_and_motion": "S 90%; bends SiS₄ groups"}, {"frequency_cm-1": 391, "symmetry": "B2", "area_percent_of_strongest": "<1", "kinetic_energy_and_motion": "S 99%; stretches Si–S symmetrically"}, {"frequency_cm-1": 393, "symmetry": "A1", "area_percent_of_strongest": 100, "kinetic_energy_and_motion": "S 100%; stretches Si–S symmetrically"}, {"frequency_cm-1": 479, "symmetry": "B1", "area_percent_of_strongest": "<1", "kinetic_energy_and_motion": "Si 63%, S 37%; stretches Si–S antisymmetrically"}, {"frequency_cm-1": 491, "symmetry": "A2", "area_percent_of_strongest": "<1", "kinetic_energy_and_motion": "Si 62%, S 38%; stretches Si–S antisymmetrically"}, {"frequency_cm-1": 493, "symmetry": "A1", "area_percent_of_strongest": "<1", "kinetic_energy_and_motion": "Si 61%, S 39%; stretches Si–S antisymmetrically"}, {"frequency_cm-1": 502, "symmetry": "A1", "area_percent_of_strongest": "<1", "kinetic_energy_and_motion": "Si 63%, S 37%; stretches Si–S antisymmetrically"}, {"frequency_cm-1": 510, "symmetry": "B2", "area_percent_of_strongest": "<1", "kinetic_energy_and_motion": "Si 64%, S 36%; stretches Si–S antisymmetrically"}, {"frequency_cm-1": 520, "symmetry": "B2", "area_percent_of_strongest": "<1", "kinetic_energy_and_motion": "Si 64%, S 36%; stretches Si–S antisymmetrically"}], "optical_modes_by_where_symmetry_allows_them": {"Raman": "10A2", "Raman and infrared": "13A1 + 9B1 + 13B2"}, "mean_electronic_permittivity": 5.77}, "ground_state": {"method": "r²SCAN", "program": "dft", "energy_above_hull_meV_per_atom": 0, "magnetic_order": "none"}, "notes_on_the_results": {"notes": ["Its lines under 50 cm⁻¹ aren't counted among the strongest, in the shares or in the efficiencies. They lie close to the laser's own line, and their areas go nearly as the inverse square of an unsure frequency. As calculated, and in percent of the strongest line above 50 cm⁻¹, those areas are 14 at 32, 17 at 37, 10 at 38, 12 at 45, 3 at 45, 11 at 48 and 8 at 49 cm⁻¹.", "In the vibration at 393 cm⁻¹, with the largest move of an atom taken as 0.1 Å, the first-order changes of length include +0.09 to +0.10 Å for Si–S (2.13 to 2.14 Å long), −0.05 to −0.04 Å for Ag–S (2.52 to 2.58 Å long, and changing most at 2.58) and −0.05 to −0.03 Å for Cd–S (2.53 to 2.58 Å long, and changing most at 2.53).", "With a least direct gap of only 1.52 eV in r²SCAN, the Raman strengths are rough, and in our test a gap of 1.2 eV gave ZnO the wrong strongest line. They grow fast as a gap narrows, so any error in the gap shows in them, and a laser of 2.33 eV that is near the real gap, or above it, gives other strengths, by resonance.", "Polar modes are given at their transverse frequencies, with only the Raman area that is scattered within about 15 cm⁻¹ of those. Their longitudinal and oblique waves scatter at other frequencies, up to 542 cm⁻¹, and are left out of the lines, the total and the shares.", "A separate calculation of its harmonic spectrum, by frozen waves, found no imaginary mode at its own wavevectors."]}, "run_times": {"this_property": ["r²SCAN DFPT Γ-point phonons, permittivity and Born charges with their ground state (16 atoms, 48 k-points, further k-points of its own for the field's response): 98 s on 16 vCPUs (AMD EPYC).", "r²SCAN DFPT Raman tensors and χ⁽²⁾ with their ground state (16 atoms, 48 k-points, 252-point k-mesh for the density and further k-points of its own for the field's response): 12 min on 16 vCPUs (AMD EPYC).", "Together these used 3.6 vCPU-hours."]}}